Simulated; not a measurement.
{"film": "borophosphosilicate glass with three B and two P to 14 Si", "guest": "Pb", "charge": "0", "method": "Plane-wave PAW DFT in our DFT code, at Γ, in fixed periodic cells with one added atom of the guest. Many starts were proposed by a learned potential, and r²SCAN found every structure here, with a cutoff of 330 eV, coarse grids and a held total spin. Energies are single points at those structures, with a free spin and the program's search for lower electronic states, in r²SCAN, r²SCAN+rVV10 and PBEsol at 570 eV, and in HSE06 and DD-PBE0 at 510 eV. (The cutoffs are smooth, and the program's warnings quote their upper ends, 10% higher.) Another method may prefer another site, spin or path than r²SCAN's. DD-PBE0 is PBE0 with 1/ε∞ of exact exchange, here 0.46. A full shell with a wide gap was tested for a magnetic state only in r²SCAN. There is no spin–orbit coupling, and no thermal or zero-point term. A cell's highest filled and lowest empty Kohn–Sham levels are given where they lie at the guest, shifted for its images, which can put them outside the gap.", "cells": "The film is modelled by 5 periodic cells, with no surface, which were chosen from 12 for a low energy and a wide gap. Each was built from chosen groups, with no dangling bond, by Wooten, Winer and Weaire's bond switching on our own rough springs, at a chosen 2.18 g/cm³, so its chemistry is assumed, and a deposited film has more defects. The learned potential PET-MAD-S 1.6 then relaxed each, with or without a brief anneal, and kept whichever of 40 or more local disturbances lowered it, and r²SCAN+rVV10 relaxed it to zero stress. This record uses 2 of them.", "check_against_measurements": "This film and charge haven't been checked. In the method's main check, which it missed, singly charged ions' barriers in SiO₂ and As₂Se₃ were about a quarter too low. Six looser comparisons were from 56% too low to 31% too high, and four disputed or doubtful measurements were missed by factors of 2 to 9.", "known_errors": "Cells' barriers scatter by a median 21% of their mean. A missed chain leaves a barrier too high, and a missed site too low. Searched twice as hard from another seed, 11 barriers under 2.8 eV moved by a mean of 7% (37% at worst). Higher ones are usually too high: 11 moved by a mean of 12% (39% at worst), mostly downwards. The RPA, at r²SCAN's structures, differed from 113 full shells' barriers by a mean of 4%, and VASP's r²SCAN from 14 barriers by 1%. In cells four times as large, 9 barriers at charge +1 moved by a mean of 1.4%, and 3 other saddles weren't found again. Real films have rarer and deeper traps, and other defects, than a few small cells do.", "film_alone": {"atoms_in_a_cell": {"Si": 28, "B": 6, "P": 4, "O": 75}, "density_g_per_cm3": 2.26, "r²SCAN_permittivity_at_Γ_as_a_median_of_three_cells": {"static": 3.95, "optical": 2.19}, "gap_at_Γ_eV": {"r²SCAN": 5.89, "r²SCAN+rVV10": 5.76, "PBEsol": 5.25, "HSE06": 7.01, "DD-PBE0": 9.91}}, "definitions": "A cell's barrier is the highest top on the lowest chain of hops found that takes the guest from its lowest site to a site at least 10 Å away, and counts from the lowest site. The search, in r²SCAN, pulled the guest from the low sites in many directions, ran elastic bands between some of them, converged the saddles that mattered, and relaxed to both sides of each. The other methods were run only at the first site and r²SCAN's one or two highest tops, so they can miss their own highest. It's that atom's own barrier, with no field and no other defect. The charge is the whole cell's, and the barrier has no correction for its images. The film's strain energy is that of its atoms as they stand, with the guest taken away, over the untouched film. Its lasting change compares the last site with the first, each emptied and relaxed. Two of the film's atoms count as bonded up to 0.33 Å over their covalent radii's sum, unless both are Si, Ge, B or P and they share two or more N, O or C neighbours. A bond is listed as broken or made only if their distance also changes by over 0.5 Å, and a metal's contacts with metals, Si or Ge aren't listed.", "this_charge's_mean_energy_over_the_stablest_at_mid-gap_eV": {"r²SCAN": 0.0, "HSE06": 0.25}, "mean_barrier_eV": {"r²SCAN": 2.87, "r²SCAN+rVV10": 2.85, "PBEsol": 2.52, "HSE06": 2.9, "DD-PBE0": 3.03}, "methods_spread_percent_of_r²SCAN's": 18, "methods_agree_on_the_cells'_order": true, "rates": {"about": "log₁₀ of the rate a second of such a move, from each method's mean barrier, with an assumed prefactor of 10¹³ a second, no field, and the film and the charge unchanged. An error of 0.2 eV is 1.5 powers of ten at 400 °C.", "100 °C": {"r²SCAN": -25.8, "r²SCAN+rVV10": -25.5, "PBEsol": -21.0, "HSE06": -26.2, "DD-PBE0": -27.9, "r²SCAN's_slowest_and_fastest_cells": [-35.9, -15.6]}, "400 °C": {"r²SCAN": -8.5, "r²SCAN+rVV10": -8.3, "PBEsol": -5.9, "HSE06": -8.7, "DD-PBE0": -9.7, "r²SCAN's_slowest_and_fastest_cells": [-14.1, -2.9]}}, "by_cell": {"cell 1": {"search": "3 paths that a learned potential proposed, 409 pulls (22 of them drawing together atoms of the film that had lost a bond) and 16 bands met 125 sites and 28 converged saddles, in 19,016 force calls, of which the last 4,156 gained little or nothing.", "barrier_eV": {"r²SCAN": 2.12, "r²SCAN+rVV10": 2.11, "PBEsol": 1.89, "HSE06": 2.13, "DD-PBE0": 2.21}, "r²SCAN": {"lowest_site": {"film's_bonds_changed": {"broken": {"P–O": 1}, "made": {"B–O": 2}}, "neighbours_Å": "O 2.25, O 2.36, O 2.54", "guest's_Bader_charge_e": 1.57, "cell's_moment_μB": 0, "lowest_empty_level": {"over_the_film's_valence_edge_eV": 3.81, "share_on_the_guest": 0.59}, "film's_strain_energy_eV": 6.91, "atoms_within_3.6_Å_of_the_guest_xyz": "O 1.17 -1.91 0.26; O 0.38 1.06 -2.07; O -1.04 -1.65 -1.63; O -1.95 -2.08 0.71; O -0.95 2.16 1.79; O 1.48 1.58 2.35; Si -1.61 -2.87 -0.67; O 0.88 3.24 0.35; Si 0.54 2.82 1.87; O -2.15 2.73 -0.45; P 1.09 -3.41 0.16"}, "highest_top": {"distance_from_the_lowest_site_Å": 3.1, "film's_bonds_changed_since_then": "none", "neighbours_Å": "O 2.22, O 2.53, O 2.62, O 2.67", "guest's_Bader_charge_e": 1.53, "cell's_moment_μB": 0, "lowest_empty_level": {"over_the_film's_valence_edge_eV": 3.48, "share_on_the_guest": 0.62}, "film's_strain_energy_eV": 7.75, "atoms_within_3.6_Å_of_the_guest_xyz": "O -2.02 0.84 0.39; O 0.55 2.29 0.93; O 1.96 0.31 1.72; O -0.48 -2.58 -0.50; O 1.76 -2.07 0.67; O 1.50 -1.60 -1.82; Si 1.13 -2.74 -0.65; O -1.58 1.87 -1.88; P -2.26 2.04 -0.48; O -2.26 -1.27 -1.72; Si 1.95 1.96 1.73; Si 2.82 -1.06 1.35; Si -2.10 -2.55 -0.72; O -0.54 -2.37 2.53"}, "hops": [{"top_eV": 2.12, "neighbours_at_the_top_Å": "O 2.22, O 2.53, O 2.62, O 2.67", "next_site_eV": 1.52, "neighbours_there_Å": "O 2.31, O 2.58, O 2.60", "guest_moves_Å": 5.3, "film's_largest_move_Å": 1.2, "lesser_sites_passed": 1}, {"top_eV": 1.81, "neighbours_at_the_top_Å": "O 2.42, O 2.66, O 2.71", "next_site_eV": 0.72, "neighbours_there_Å": "O 2.42, O 2.51, P 2.85", "guest_moves_Å": 2.8, "film's_largest_move_Å": 1.0}, {"top_eV": 1.31, "top_is": "a site with next to no barrier beside it", "neighbours_at_the_top_Å": "O 2.12", "next_site_eV": 0.72, "neighbours_there_Å": "O 2.42, O 2.56, P 2.86", "guest_moves_Å": 0.1, "film's_largest_move_Å": 0.7, "lesser_sites_passed": 4}, {"top_eV": 1.57, "top_is": "the highest point of a pull or a band, as no saddle converged", "neighbours_at_the_top_Å": "O 2.35, P 2.65", "next_site_eV": 0.61, "neighbours_there_Å": "O 2.42, O 2.50, O 2.67, P 2.93", "guest_moves_Å": 3.8, "film's_largest_move_Å": 0.9, "lesser_sites_passed": 1}], "film's_bonds_changed_at_the_end": "none", "lasting_change_in_the_film_eV": 0.0}}, "cell 2": {"search": "8 paths that a learned potential proposed, 778 pulls (148 of them drawing together atoms of the film that had lost a bond) and 15 bands met 296 sites and 69 converged saddles, in 47,535 force calls, of which the last 14,826 gained little or nothing.", "barrier_eV": {"r²SCAN": 3.62, "r²SCAN+rVV10": 3.58, "PBEsol": 3.15, "HSE06": 3.67, "DD-PBE0": 3.85}, "r²SCAN": {"lowest_site": {"film's_bonds_changed": {"broken": {"P–O": 1}}, "neighbours_Å": "O 2.15, O 2.20, O 2.37", "guest's_Bader_charge_e": 1.45, "cell's_moment_μB": 0, "highest_filled_level": {"over_the_film's_valence_edge_eV": 1.94, "share_on_the_guest": 0.04}, "film's_strain_energy_eV": 6.51, "atoms_within_3.6_Å_of_the_guest_xyz": "O 1.30 0.56 -1.62; O -1.15 1.80 -0.52; O -1.00 -1.31 -1.70; O -2.79 -1.02 0.95; O -1.26 0.72 2.94; O 0.08 -1.51 2.91; Si 1.95 -0.16 -2.83; P -0.33 -2.06 -2.80; P -0.95 3.14 -1.30"}, "highest_top": {"distance_from_the_lowest_site_Å": 9.7, "film's_bonds_changed_since_then": {"broken": {"Si–O": 2, "P–O": 1}, "made": {"Si–O": 4, "P–O": 1}}, "neighbours_Å": "O 2.30, O 2.48, O 2.66", "guest's_Bader_charge_e": 1.55, "cell's_moment_μB": 0, "lowest_empty_level": {"over_the_film's_valence_edge_eV": 3.16, "share_on_the_guest": 0.69}, "film's_strain_energy_eV": 9.32, "atoms_within_3.6_Å_of_the_guest_xyz": "O 0.63 -1.26 1.83; O -2.40 0.51 -0.40; O 1.26 1.56 -1.74; O -0.64 2.76 -0.67; O -1.18 0.96 -2.55; Si -0.17 2.24 -2.13; P -2.46 0.34 -1.88; O 1.75 -0.82 -2.48; O -1.53 -2.40 1.47; P -0.31 -2.25 2.42; Si 2.50 0.58 -2.24; O -2.36 -1.17 -2.20"}, "hops": [{"top_eV": 2.78, "neighbours_at_the_top_Å": "O 2.16, O 2.24", "next_site_eV": 1.67, "neighbours_there_Å": "O 2.11, O 2.44, O 2.46", "guest_moves_Å": 4.7, "film's_largest_move_Å": 2.9, "lesser_sites_passed": 4}, {"top_eV": 2.25, "neighbours_at_the_top_Å": "O 2.11, O 2.32, O 2.59, O 2.71", "next_site_eV": 1.72, "neighbours_there_Å": "O 2.12, O 2.33, O 2.58, O 2.65, O 2.71", "guest_moves_Å": 0.3, "film's_largest_move_Å": 1.7, "lesser_sites_passed": 1}, {"top_eV": 3.01, "neighbours_at_the_top_Å": "O 2.07, O 2.39, O 2.69", "next_site_eV": 1.91, "neighbours_there_Å": "O 2.11, O 2.15, O 2.66", "guest_moves_Å": 3.7, "film's_largest_move_Å": 1.0, "lesser_sites_passed": 3}, {"top_eV": 3.16, "neighbours_at_the_top_Å": "O 2.09, O 2.43, O 2.71", "next_site_eV": 2.12, "neighbours_there_Å": "O 2.13, O 2.56, O 2.63, O 2.69", "guest_moves_Å": 3.8, "film's_largest_move_Å": 1.3, "lesser_sites_passed": 3}, {"top_eV": 3.61, "neighbours_at_the_top_Å": "O 2.14, O 2.54, O 2.62", "next_site_eV": 2.35, "neighbours_there_Å": "O 2.24, O 2.52, O 2.55, O 2.62", "guest_moves_Å": 4.6, "film's_largest_move_Å": 1.3, "lesser_sites_passed": 1}, {"top_eV": 3.62, "neighbours_at_the_top_Å": "O 2.30, O 2.48, O 2.66", "next_site_eV": 2.41, "neighbours_there_Å": "O 2.27, P 2.76", "guest_moves_Å": 4.4, "film's_largest_move_Å": 0.9}], "film's_bonds_changed_at_the_end": {"broken": {"Si–O": 2, "P–O": 1}, "made": {"Si–O": 3, "P–O": 1}}, "lasting_change_in_the_film_eV": 4.27}}}, "doubts": ["Some of these results are doubtful; see the notes after them."], "notes_on_the_results": {"doubts": ["In cell 2 the guest leaves the film damaged, so a lower way probably exists, which may be a collective one."]}, "run_times": ["further relaxations at one charge, in r²SCAN at the searches' cutoff, in our DFT code, 2 runs (114 atoms): 123 to 126 s each on one H100.", "a stretch of the search for hops, in r²SCAN at the searches' cutoff, in our DFT code, 5 runs (114 atoms): 397 to 2,675 s each on one H100.", "searches for saddles and their ends with a learned potential, and not DFT, 4 runs (114 atoms): 161 to 567 s each on one shared H100.", "saddles from proposed paths, in r²SCAN at the searches' cutoff, in our DFT code, 2 runs (114 atoms): 105 to 266 s each on one H100.", "single points in r²SCAN, with the search for lower states, in our DFT code, 8 runs (113 to 114 atoms): 127 to 1,033 s each on 8 vCPUs (AMD EPYC 9755).", "single points in r²SCAN, then r²SCAN+rVV10, then PBEsol, with the search for lower states, in our DFT code, 5 runs (114 atoms): 164 to 205 s each on 8 vCPUs (AMD EPYC 9755).", "single points in HSE06, then DD-PBE0, with the search for lower states, in our DFT code, 3 runs (114 atoms): 29 to 37 s each on one H100.", "relaxations of the film with the guest taken out, in r²SCAN at the searches' cutoff, in our DFT code, 2 runs (113 atoms): 584 to 803 s each on 4 vCPUs (AMD EPYC 9755).", "bands that could complete a lower chain, in r²SCAN at the searches' cutoff, in our DFT code (114 atoms): 18 s on one H100.", "single points in HSE06, then DD-PBE0, with the search for lower states, in our DFT code, 2 runs (114 atoms): 871 to 1,381 s each on 16 vCPUs (AMD EPYC 9755, Intel Xeon Platinum 8259CL)."]}